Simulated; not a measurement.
{"formula": "Sr3Sc2MoO9", "space_group": "C2/m", "property": "dielectric response", "method": {"name": "r²SCAN perturbation theory, at 0 K", "program": "dft"}, "notes": ["The indices and the reflectance, at normal incidence, hold well below the gap and above the vibrations, and the polarisability is by Clausius and Mossotti's relation. A single permittivity is a mean over directions, and the single index and the reflectance follow from the mean electronic permittivity. The principal indices are listed lowest first, and the birefringence is their spread.", "Tensors have x along a and y in the plane of a and b, and a Born tensor is that of the atom at its site's listed position, with a row for each direction of the field. An element's sites are numbered in the structure's order.", "The listed frequencies are harmonic, at Γ and transverse, with each degenerate set given once, and a negative one is imaginary. Stability away from Γ wasn't calculated.", "The remaining notes are on the crystal's structure and ground state.", "The gap in r²SCAN is typically 20 to 30% too narrow, by our tests."], "caution": "Some of these results are doubtful; see the notes after them.", "structure": {"cell": {"a": 17.886, "b": 8.141, "c": 5.652, "beta": 108.36}, "sites": [["Sr", "4g", 0, 0.2378, 0], ["Sr", "8j", 0.1607, 0.243, 0.6675], ["Sc", "2c", 0, 0, 0.5], ["Sc", "2d", 0, 0.5, 0.5], ["Sc", "4i", 0.1664, 0, 0.1705], ["Mo", "4i", 0.3331, 0, 0.829], ["O", "4h", 0, 0.2542, 0.5], ["O", "4i", 0.0721, 0, 0.8703], ["O", "4i", 0.1033, 0, 0.4004], ["O", "4i", 0.2409, 0, 0.9312], ["O", "4i", 0.2743, 0, 0.484], ["O", "4i", 0.3978, 0, 0.1746], ["O", "4i", 0.4278, 0, 0.7395], ["O", "8j", 0.1705, 0.2631, 0.1709]], "relaxed_in": "r²SCAN", "starting_structure": "a guess, made by putting other elements into another crystal's structure, and relaxing or resizing it with learned potentials"}, "values": {"static_permittivity": null, "electronic_permittivity": 4.79, "ionic_permittivity": null, "refractive_index": 2.19, "principal_refractive_indices": [2.175, 2.187, 2.201], "birefringence": 0.026, "reflectance_below_the_gap": 0.139, "electronic_polarisability_Å3_per_formula_unit": 26.0, "static_permittivity_tensor": null, "electronic_permittivity_tensor": [[4.74, 0, 0.02], [0, 4.84, 0], [0.02, 0, 4.77]], "born_charges_e": [{"site": "Sr1", "mean": 2.54, "tensor": [[2.66, 0, 0.16], [0, 2.67, 0], [0.12, 0, 2.27]]}, {"site": "Sr2", "mean": 2.52, "tensor": [[2.37, -0.24, -0.02], [-0.18, 2.65, 0], [-0.13, 0.04, 2.54]]}, {"site": "Sc1", "mean": 4.39, "tensor": [[4.48, 0, 0.39], [0, 4.47, 0], [0.03, 0, 4.22]]}, {"site": "Sc2", "mean": 4.82, "tensor": [[4.91, 0, -0.56], [0, 4.6, 0], [0.54, 0, 4.93]]}, {"site": "Sc3", "mean": 4.72, "tensor": [[4.45, 0, -0.36], [0, 4.93, 0], [0.3, 0, 4.79]]}, {"site": "Mo", "mean": 7.84, "tensor": [[7.7, 0, 0.18], [0, 7.88, 0], [-0.34, 0, 7.93]]}, {"site": "O1", "mean": -2.83, "tensor": [[-2.32, 0, 0.02], [0, -3.99, 0], [-0.1, 0, -2.19]]}, {"site": "O2", "mean": -2.77, "tensor": [[-2.48, 0, -0.76], [0, -2.3, 0], [-0.85, 0, -3.51]]}, {"site": "O3", "mean": -2.73, "tensor": [[-3.4, 0, 0.7], [0, -2.33, 0], [0.67, 0, -2.46]]}, {"site": "O4", "mean": -2.75, "tensor": [[-4.37, 0, 1.04], [0, -1.84, 0], [1.09, 0, -2.06]]}, {"site": "O5", "mean": -2.73, "tensor": [[-1.89, 0, -0.94], [0, -1.78, 0], [-0.87, 0, -4.5]]}, {"site": "O6", "mean": -2.77, "tensor": [[-2.02, 0, -0.98], [0, -1.68, 0], [-0.98, 0, -4.61]]}, {"site": "O7", "mean": -2.73, "tensor": [[-4.56, 0, 0.99], [0, -1.6, 0], [0.97, 0, -2.02]]}, {"site": "O8", "mean": -2.71, "tensor": [[-1.6, 0.18, 0.03], [0.1, -4.9, -0.01], [-0.01, 0.11, -1.65]]}], "infrared_active_frequencies_cm-1": [80, 88, 90, 95, 105, 106, 118, 122, 156, 173, 178, 182, 182, 196, 208, 217, 225, 237, 242, 246, 248, 258, 261, 290, 294, 308, 342, 368, 374, 375, 379, 385, 397, 400, 460, 480, 547, 553, 554, 568, 573, 579, 588, 753, 805], "permittivity_that_each_adds": null, "other_optical_frequencies_cm-1": [-49, -35, 84, 86, 87, 98, 100, 105, 134, 135, 143, 146, 157, 180, 184, 200, 208, 222, 228, 239, 266, 287, 293, 324, 334, 335, 366, 392, 424, 430, 430, 456, 464, 542, 549, 554, 566, 569, 578, 755, 762, 820], "highest_polar_longitudinal_frequency_cm-1": 805}, "ground_state": {"method": "r²SCAN", "program": "dft", "energy_above_hull_meV_per_atom": 0, "magnetic_order": "none"}, "notes_on_the_results": {"notes": ["The static permittivity is too unsure to count as a result. A vibration at Γ is imaginary, at 49i cm⁻¹, so in r²SCAN the crystal would distort, unless zero-point motion or heat holds it. The ions' response holds only at a minimum. Moving the atoms along the vibration at 49i cm⁻¹ would lower the space group to P-1. As calculated, the static permittivity would be 36.4 along b, and from 42.0 to 48.9 in the plane of a and c, with a mean of 42.4.", "The lowest optical vibration's kinetic energy is 85% O and 15% Sr, and the highest one's 100% O.", "By site, the lowest vibration's kinetic energy is 26% O1, 23% O8 and 11% O2.", "The structure's symmetry forbids piezoelectricity."], "on_the_method": {"known_error": "In our tests against measurements, in r²SCAN, electronic permittivities under 5, in transition metals' compounds, were typically 10% off (4 crystals)."}}, "run_times": {"this_property": ["r²SCAN DFPT Γ-point phonons, permittivity and Born charges with their ground state (30 atoms, 48 k-points, further k-points of its own for the field's response): 94 s on 16 vCPUs (AMD EPYC)."]}}